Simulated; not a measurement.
{"formula": "ZnBeS2", "space_group": "Pna2_1", "property": "Bader charges", "method": {"name": "r²SCAN, with Bader's analysis of the density", "program": "our DFT code", "known_error": "In our tests on over 100 crystals, our DFT code's and VASP's mean charges of an element differed by 0.01 e in the median, and by about 0.3 e at most, in perchlorates, where our DFT code's match a calculation with all the electrons."}, "notes": ["A Bader charge is not an oxidation state: in a salt it's usually smaller, and in an alloy it also counts how the atoms share the space.", "Our own script averages the atoms' charges, and gives any maximum of the density on a bond between two like atoms of a non-metal or metalloid to those atoms.", "The remaining notes are on the crystal's structure and ground state.", "The gap in r²SCAN is typically 20 to 30% too narrow, by our tests."], "values": {"mean_charges_e": {"Zn": 0.96, "Be": 1.68, "S": -1.32}, "mean_basin_volumes_Å3": {"Zn": 12.7, "Be": 2.0, "S": 26.3}}, "structure": {"cell": {"a": 6.238, "b": 7.251, "c": 5.95}, "sites": [["Zn", "4a", 0.0877, 0.1239, 0], ["Be", "4a", 0.077, 0.6255, 0.0015], ["S", "4a", 0.0669, 0.6096, 0.6447], ["S", "4a", 0.0988, 0.1404, 0.6093]], "relaxed_in": "r²SCAN", "starting_structure": "a calculated one from the Alexandria database"}, "ground_state": {"method": "r²SCAN", "program": "our DFT code", "energy_above_hull_meV_per_atom": 14, "magnetic_order": "none"}, "run_times": {"this_property": ["Our DFT code, r²SCAN single point with Bader charges (16 atoms, 150 k-points): 33 s on 4 vCPUs (AMD EPYC)."]}}